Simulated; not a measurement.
{"formula": "La4CoPd", "space_group": "C2/c", "property": "Bader charges", "method": {"name": "r²SCAN, with Bader's analysis of the density", "program": "our DFT code", "known_error": "In our tests on over 100 crystals, our DFT code's and VASP's mean charges of an element differed by 0.01 e in the median, and by about 0.3 e at most, in perchlorates, where our DFT code's match a calculation with all the electrons."}, "notes": ["Sites are numbered by element in the order of the structure's list, and are given only where an element's atoms differ by 0.05 e or more.", "A Bader charge is not an oxidation state: in a salt it's usually smaller, and in an alloy it also counts how the atoms share the space.", "Our own script averages the atoms' charges, and gives any maximum of the density on a bond between two like atoms of a non-metal or metalloid to those atoms.", "Electrons between the atoms, as in an electride, count as an atom's unless the density has a maximum there.", "The remaining notes are on the crystal's structure and ground state.", "r²SCAN puts the magnetic metals Cr, Fe and Co too low in energy beside many of their compounds, so one that has been made can seem unstable, most of all where that element is among its competing phases.", "r²SCAN can give a metal moments that are too large, or that the real one lacks, and can choose the wrong order."], "structure": {"cell": {"a": 8.7, "b": 12.485, "c": 6.479, "beta": 102.47}, "sites": [["La", "8f", 0.1012, 0.1616, 0.0209], ["La", "8f", 0.1878, 0.4161, 0.4388], ["Co", "4e", 0, 0.999, 0.25], ["Pd", "4e", 0, 0.6235, 0.25]], "relaxed_in": "r²SCAN", "starting_structure": "a calculated one from the Alexandria database"}, "values": {"mean_charges_e": {"La": 0.84, "Co": -1.45, "Pd": -1.92}, "charges_of_unlike_sites_e": {"La1": 0.71, "La2": 0.97}, "mean_basin_volumes_Å3": {"La": 28.7, "Co": 22.5, "Pd": 34.5}}, "ground_state": {"method": "r²SCAN", "program": "our DFT code", "energy_above_hull_meV_per_atom": 51, "magnetic_order": "ferromagnetic"}, "run_times": {"this_property": ["Our DFT code, r²SCAN single point with Bader charges (12 atoms, 288 k-points, spin-polarised): 2.3 min on 16 vCPUs (AMD EPYC)."]}}